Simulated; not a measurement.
{"film": "amorphous In–Ga–Zn oxide (In:Ga:Zn = 1:3:2)", "defect": "one H in an oxygen vacancy", "method": "Plane-wave PAW DFT in VASP 6.6.1, with the potentials In_d, Ga_d_GW, Zn, O and H, at 450 eV, in a periodic amorphous cell of about 72 metal atoms, made self-consistent at the one k-point (¼, ¼, ¼). Each run begins with a rough one in PBEsol, which in a charged cell gives a BRMIX warning, as it starts from neutral atoms. Every run is a single point at a structure that r²SCAN relaxed in our DFT code, in a cell that a learned potential had quenched. A defect's structure is a minimum from a search about one site. It needn't be the lowest there, nor its charge the stable one. The cell has one defect for about 100 O, and a uniform background cancels any charge. Its O are matched to the perfect film's by the least movement, which also names any vacant site, and a distance from the defect is from the nearest of that site and its H. r²SCAN and LAK are meta-GGAs, and HSE06 is a screened hybrid. A hyperfine coupling, as ESR or ENDOR sees it, is between the cell's one unpaired electron and a nucleus, with the atoms at rest, scalar relativity and no spin–orbit coupling. It has an isotropic (Fermi contact) part and a dipolar one, and its principal values include both. The core's polarisation is included for O, and left out for the metals. The nuclear g-factors are 5.586 for ¹H, −0.758 for ¹⁷O, 1.231 for ¹¹⁵In, 1.344 for ⁶⁹Ga and 0.350 for ⁶⁷Zn, from PySCF's table. An atom's spin is that within its own sphere, so the atoms' spins add up to less than one, and H's small sphere holds only about 37% of a neutral H atom's. The spread is the share of the atoms over which the spin lies, by the participation ratio of their spins' sizes. The pattern's standard deviation is that in field of all the ESR lines together, resolved splittings included, from the couplings of all the cell's In, Ga and H, taken as those isotopes, over all directions, at a g of 2 and in a much greater field. It isn't one line's width, and where one nucleus gives most of it, ESR may see separate lines. In, Ga and Zn count as bonded to O within 2.65, 2.35 and 2.5 Å, and to H within 2.45, 2.2 and 2.25, and H to O within 1.3.", "film's_making": "The film is modelled by 8 cubic, periodic and stoichiometric cells of 168 atoms, with no surface and no hydrogen of their own. A learned potential cooled each from a melt, at 10 K/ps from 1,900 to 700 K, at no pressure. r²SCAN relaxed the cells to zero pressure, though a cube keeps a shear stress of about 1 GPa, and aged them: it put a vacancy (neutral, and +2) or a proton at each O, or a hydride beside each metal atom, relaxed, undid that and relaxed again, and kept any form that was over 0.04 eV lower with no O–O or metal–metal bond. A wider search can still find lower ones. A sputtered or ALD film isn't made so, and its structure may differ.", "known_errors": "Such a form is almost never the stable one, and many sites have none. Of about 2,100, 99% lay over the mean of the two neighbouring charges in HSE06, and a neutral H atom by 1.7 to 3.2 eV. In eight small radicals in r²SCAN, each element's largest principal values were on average within 3% of those of PySCF with all electrons. In another, whose spin lies in a p orbital of O, r²SCAN's isotropic part there was 50% too large, and HSE06's 4%. At a Zn with spin in its d shell, the core's term that is left out can exceed the isotropic coupling. In six defects' cells in r²SCAN, four k-points moved the largest isotropic coupling by at most 3%, though in three the gap closed, so a larger cell, which wasn't tried, might not hold the electron so. LAK's and HSE06's values are at r²SCAN's structure, and would differ at their own. No second code has repeated a film.", "lab_check": "Against the largest principal values at ten nuclei, of interstitial Zn in ZnSe, H in CaF₂, muonium in MgO and the radicals ZnH, GaO and InO, HSE06's median miss was 5%, with eight within 30%, which passes our bars of 15% and three quarters. r²SCAN's was 5%, and LAK's 6%. But the only Ga and In among them, in GaO and InO, were 46 and 68% too small in HSE06, 30 and 44% in r²SCAN, and 10 and 12% in LAK. We found no measured coupling of a vacancy, or in a film.", "series": "Hyperfine couplings: single H atoms in oxygen vacancies in amorphous In–Ga–Zn oxide (In:Ga:Zn = 1:3:2)", "cell": {"name": "cell 1, site 116", "atoms_with_no_defect": "In12 Ga36 Zn24 O96", "side_Å": 12.82, "film's_density_g/cm³": 5.48}, "charge": "0", "hydrogen_is": "H on metal", "metals_about_the_vacant_site_in_the_perfect_film": "InGa3", "atoms_within_4_Å_of_the_defect_or_described_below,_by_their_numbers_in_this_cell,_xyz_in_Å": "the vacant site: -0.09 0.29 -0.08; H 167: 0.00 0.00 0.00; Ga 21: 0.01 -0.95 -1.31; In 5: -1.27 1.99 -0.74; Ga 15: -1.34 0.47 1.88; O 132: 0.95 2.40 -0.69; Ga 34: 2.09 0.98 -0.93; O 136: -1.42 -0.17 -2.17; O 154: 2.52 -0.08 0.51; O 137: -1.70 -1.25 1.54; O 163: 1.34 -0.06 -2.36; O 145: 0.40 0.72 2.60; Ga 46: 1.82 -0.41 2.13; O 98: 0.33 -2.70 -0.86; Zn 49: -0.63 -2.78 0.99; O 164: 1.01 -2.12 2.26; O 96: -1.21 2.54 -2.91; In 4: -0.28 0.59 -3.91; O 126: -1.25 3.97 0.21; O 91: -3.26 2.22 -1.36; Zn 65: -1.73 5.43 -1.06", "electrons": "one more than O²⁻, OH⁻, H⁻ and H₂ need", "energy_over_the_mean_of_the_two_neighbouring_charges'_forms_in_HSE06_in_dft,_which_is_positive_if_this_form_is_never_the_stable_one_eV": 1.21, "spin's_spread": {"r²SCAN": 0.048, "LAK": 0.048, "HSE06": 0.043}, "atom_with_the_most_spin_in_its_sphere": {"r²SCAN": "Ga 15", "LAK": "Ga 15", "HSE06": "Ga 15"}, "nuclei,_which_are_any_H_and_the_atoms_with_the_most_spin_or_contact_density": [{"nucleus": "¹H of atom 167", "neighbours_(and_how_many_O_each_metal_has)": "Ga at 1.62 Å (3 O); nearest O at 2.58 and 2.60 Å", "spin_in_s,_p_and_d": {"r²SCAN": "0.024 0.002 0.000", "LAK": "0.021 0.002 0.000", "HSE06": "0.023 0.002 0.000"}, "isotropic_coupling_MHz": {"r²SCAN": 95, "LAK": 82, "HSE06": 87}, "principal_values_MHz": {"r²SCAN": [89, 90, 105], "LAK": [76, 77, 93], "HSE06": [81, 82, 99]}}, {"nucleus": "⁶⁹Ga of atom 15", "neighbours": "O at 1.80, 1.90 and 1.92 Å; nearest metal In at 3.03 Å", "from_the_defect_Å": 2.33, "in_the_perfect_film": "O at 1.79, 1.82, 1.86 and 1.86 Å; nearest metal Ga at 3.01 Å", "moved_from_there_Å": 0.62, "spin_in_s,_p_and_d": {"r²SCAN": "0.081 0.098 0.009", "LAK": "0.083 0.097 0.008", "HSE06": "0.083 0.099 0.011"}, "isotropic_coupling_MHz": {"r²SCAN": 1555, "LAK": 1599, "HSE06": 1554}, "principal_values_MHz": {"r²SCAN": [1490, 1491, 1682], "LAK": [1531, 1532, 1736], "HSE06": [1488, 1489, 1684]}}, {"nucleus": "¹¹⁵In of atom 5", "neighbours": "O at 2.10, 2.19, 2.24, 2.26 and 2.60 Å; nearest metal Ga at 2.99 Å", "from_the_defect_Å": 2.18, "in_the_perfect_film": "O at 2.16, 2.17, 2.17, 2.22, 2.25 and 2.30 Å; nearest metal Ga at 3.02 Å", "moved_from_there_Å": 0.23, "spin_in_s,_p_and_d": {"r²SCAN": "0.053 0.051 0.012", "LAK": "0.054 0.056 0.011", "HSE06": "0.062 0.053 0.012"}, "isotropic_coupling_MHz": {"r²SCAN": 1574, "LAK": 1475, "HSE06": 1690}, "principal_values_MHz": {"r²SCAN": [1514, 1518, 1689], "LAK": [1412, 1415, 1598], "HSE06": [1626, 1629, 1815]}}, {"nucleus": "¹⁷O of atom 137", "neighbours_(and_how_many_O_each_metal_has)": "Ga at 1.80 Å (3 O), Zn at 1.95 Å (5 O), Zn at 1.99 Å (4 O)", "from_the_defect_Å": 2.61, "in_the_perfect_film": "Ga at 1.79 Å (4 O), Zn at 1.96 Å (5 O), Zn at 2.01 Å (4 O)", "moved_from_there_Å": 0.29, "spin_in_s,_p_and_d": {"r²SCAN": "0.001 0.042 0.000", "LAK": "0.002 0.044 0.000", "HSE06": "0.002 0.040 0.000"}, "isotropic_coupling_MHz": {"r²SCAN": -11.5, "LAK": -14.6, "HSE06": -10.1}, "principal_values_MHz": {"r²SCAN": [-2.7, -2.9, -29.0], "LAK": [-5.8, -6.0, -31.9], "HSE06": [-1.6, -1.8, -26.9]}}, {"nucleus": "¹⁷O of atom 126", "neighbours_(and_how_many_O_each_metal_has)": "Zn at 1.99 Å (5 O), Zn at 2.00 Å (4 O), Zn at 2.05 Å (4 O), In at 2.19 Å (5 O)", "from_the_defect_Å": 3.87, "in_the_perfect_film": "Zn at 1.94 Å (4 O), Zn at 1.98 Å (4 O), Zn at 1.99 Å (4 O), In at 2.17 Å (6 O)", "moved_from_there_Å": 0.22, "spin_in_s,_p_and_d": {"r²SCAN": "0.003 0.039 0.000", "LAK": "0.003 0.041 0.000", "HSE06": "0.003 0.036 0.000"}, "isotropic_coupling_MHz": {"r²SCAN": -25.8, "LAK": -27.9, "HSE06": -26.4}, "principal_values_MHz": {"r²SCAN": [-18.2, -18.2, -41.0], "LAK": [-20.3, -20.5, -42.9], "HSE06": [-19.1, -19.2, -41.0]}}, {"nucleus": "⁶⁹Ga of atom 21", "neighbours": "O at 1.83, 1.85 and 1.91 Å; H at 1.62 Å; nearest metal Ga at 2.86 Å", "from_the_defect_Å": 1.62, "in_the_perfect_film": "O at 1.81, 1.82, 1.87 and 1.91 Å; nearest metal Ga at 2.85 Å", "moved_from_there_Å": 0.17, "spin_in_s,_p_and_d": {"r²SCAN": "0.011 0.024 0.004", "LAK": "0.011 0.024 0.004", "HSE06": "0.011 0.025 0.004"}, "isotropic_coupling_MHz": {"r²SCAN": 196, "LAK": 192, "HSE06": 196}, "principal_values_MHz": {"r²SCAN": [179, 180, 230], "LAK": [176, 177, 225], "HSE06": [178, 180, 229]}}, {"nucleus": "⁶⁷Zn of atom 65", "neighbours": "O at 1.93, 1.99, 1.99, 2.12 and 2.45 Å; nearest metal Zn at 2.86 Å", "from_the_defect_Å": 5.49, "in_the_perfect_film": "O at 1.92, 1.94, 1.98 and 2.15 Å; nearest metal Zn at 2.93 Å", "moved_from_there_Å": 0.11, "spin_in_s,_p_and_d": {"r²SCAN": "0.002 0.002 0.002", "LAK": "0.002 0.002 0.002", "HSE06": "0.002 0.001 0.001"}, "isotropic_coupling_MHz": {"r²SCAN": 7.5, "LAK": 7.3, "HSE06": 6.3}, "principal_values_MHz": {"r²SCAN": [6.9, 7.0, 8.5], "LAK": [6.7, 6.8, 8.4], "HSE06": [5.9, 6.0, 7.2]}}], "ESR_pattern's_standard_deviation_mT": {"whole": {"r²SCAN": 173.4, "LAK": 164.7, "HSE06": 184.6}, "without_the_nucleus_that_adds_most": {"r²SCAN": 62.7, "LAK": 64.5, "HSE06": 62.7}}, "run_times": ["r²SCAN single point with spin, and hyperfine couplings, in VASP (168 atoms): 2,284 s on 16 vCPUs (AMD EPYC).", "LAK single point with spin, and hyperfine couplings, in VASP (168 atoms): 2,632 s on 16 vCPUs (AMD EPYC).", "HSE06 single point with spin, and hyperfine couplings, in VASP (168 atoms): 3,095 s on 32 vCPUs (Intel Xeon)."]}